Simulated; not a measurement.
{"formula": "Ag2VO2(PO4)", "space_group": "C2/m", "property": "surface energy and band edges", "of": {"face": "(2 0 -1)", "termination": "Ag2O, with 3 O at 0.71 Å beneath it as cut"}, "method": {"name": "r²SCAN on a slab, with HSE06 for the band edges that are marked so", "program": "dft", "known_error": "In our tests on ten faces, ionisation energies were on average 0.4 eV off in HSE06 and 0.8 in r²SCAN, and up to 1.1 and 1.7 too low (MgO), and seven faces' affinities 0.3 and 0.4 eV off on average, and up to 0.9 and 1.2; the surface energy is untested."}, "notes": ["The band edges are the crystal's own, and leave out the face's states in the gap.", "The cut breaks 14.5 Ag–O (2.39 to 2.56 Å) and 3.6 V–O (2.15 Å) bonds per nm², besides 7.3 Ag–O (3.04 Å) contacts, for the two new faces together.", "The slab is bare and stoichiometric. A learned potential (PET-OMat) chose its cut and starting positions, from which r²SCAN relaxed it, with its middle held. A reconstruction may have been missed.", "The remaining notes are on the crystal's structure and ground state.", "r²SCAN puts Cu's and Ag's filled d levels too high, so such a compound's gap is typically 0.8 to 1.5 eV too narrow, and can close."], "values": {"surface_energy_J_per_m2": 0.36, "ionisation_energy_eV": 6.71, "electron_affinity_eV": 4.72, "ionisation_energy_hse06_eV": 7.55, "electron_affinity_hse06_eV": 4.29, "gap_at_face_eV": 1.69, "filled_surface_states_above_valence_top_eV": 0.3, "tensile_surface_stress_averaged_over_directions_N_per_m": 0.6, "outer_atoms_move_out_from_slab_middle_A": {"Ag": -0.48, "O": 0.0}}, "structure": {"cell": {"a": 12.331, "b": 6.251, "c": 6.332, "beta": 90.43}, "sites": [["Ag", "8j", 0.1184, 0.2443, 0.1167], ["V", "4i", 0.3838, 0, 0.4111], ["P", "4i", 0.1523, 0, 0.6488], ["O", "4i", 0.0945, 0, 0.8614], ["O", "4i", 0.2769, 0, 0.678], ["O", "4i", 0.2979, 0, 0.2153], ["O", "4i", 0.4934, 0, 0.7062], ["O", "8j", 0.1186, 0.1983, 0.519]], "relaxed_in": "r²SCAN", "starting_structure": "a measured one from the Crystallography Open Database", "slab": {"atoms": 100, "thickness_A": 22.2, "surface_cell": {"a": 6.25, "b": 9.34, "gamma": 70.5}}}, "ground_state": {"method": "r²SCAN", "program": "dft", "energy_above_hull_meV_per_atom": 0, "magnetic_order": "none"}, "run_times": {"this_property": ["The learned potential PET-OMat, first guess at the structure, which DFT may not use (20 atoms): 10 s on 4 vCPUs (AMD EPYC).", "The learned potential PET-OMat, screening and relaxations of candidate slabs, 3 runs (at most 128 atoms): from 4.1 min (1 face) to 22 min (14 faces) on 16 vCPUs (AMD EPYC), summing to 34 min.", "r²SCAN relaxation in a fixed cell, 4 runs (9 k-points, cell with vacuum): from 34 s (60 atoms, 8 steps) to 88 s (100 atoms, 10 steps) on 16 vCPUs (AMD EPYC), summing to 3.7 min.", "r²SCAN relaxation in a fixed cell, 2 runs (9 k-points, cell with vacuum): 4 s (40 atoms, 10 steps) and 5 s (60 atoms, 8 steps) on one H100 GPU.", "r²SCAN single point, 4 runs (16 k-points, cell with vacuum): from 22 s (60 atoms) to 56 s (100 atoms) on 16 vCPUs (AMD EPYC), summing to 2.6 min.", "r²SCAN single point, 8 runs: from 9 s (20 atoms, 4×4×4 k-mesh) to 3.5 min (60 atoms, 16 k-points, cell with vacuum) on 4 vCPUs, summing to 7.9 min.", "r²SCAN single point with band energies, 3 runs (16 k-points, cell with vacuum): from 47 s (60 atoms, bands at 16 k-points) to 90 s (100 atoms, bands at 15 k-points) on 16 vCPUs (AMD EPYC), summing to 3.5 min.", "r²SCAN single point with band energies (20 atoms, 36 k-points, bands at 1 k-point): 11 s on 4 vCPUs (AMD EPYC).", "HSE06 single point with band energies (20 atoms, 36 k-points, bands at 4 k-points): 22 s on 16 vCPUs (AMD EPYC).", "HSE06 single point, 3 runs (4 k-points, cell with vacuum): from 26 s (40 atoms) to 59 s (60 atoms) on 16 vCPUs (AMD EPYC), summing to 2.3 min.", "Together these used 13 vCPU-hours and 9 s of an H100.", "These runs were for 3 cuts of its faces together."]}}